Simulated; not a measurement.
{"formula": "LaAuZnGe2", "space_group": "I-4m2", "property": "orbital make-up of the electronic states", "method": {"name": "r²SCAN, with Löwdin's projections of the states", "program": "our DFT code", "known_error": "In our tests on 61 crystals, our DFT code and VASP agreed within 0.05 eV on a centre and 1 point on a share nine times in ten, but another choice of orbitals often changes a share by 10 to 60% of itself, and typically moves a centre by 0.1 eV, or by 0.3 for an early metal's d and 0.7 for a metal's p."}, "notes": ["Our DFT code projects the states on free atoms' orbitals, made orthogonal by Löwdin's method, and our own script averages over energy, so counts and shares are approximate.", "A shell's centre is the mean energy of the middle 80% of its filled states, over all its element's atoms, and its marks are the means around their 10% and 90% points. Its count includes its share of the bonds, so a formally empty shell has one too.", "In our tests against measurement (in arXiv:1505.05245 and arXiv:2007.11150), r²SCAN put the d states of Zn and Cd 1.6 to 3.2 eV too high.", "Energies are from the Fermi level, and states are counted down to −12 eV, or −17 for La 5d, Zn 3d, Ge 4s and Ge 4p. A shell may have gaps between its marks, so its centre is a mean and needn't be a level. Weight in a distant band can pull a mark far out, and the centre too.", "Densities of states are of both spins, and are converged to about 5%, except beside narrow peaks and in dips. Those at the Fermi level are averaged over about 0.1 eV, so beside a steep edge they take in its tail.", "The rest of the states lies in shells that aren't named, such as most elements' outer s, or in no orbital, as between the atoms. Most metals' empty p shells aren't projected on, so their neighbours' counts and shares take in part of that weight.", "The d shell of La is wide enough to take in part of the neighbours' states, so its weight in the filled states and at the Fermi level can be too high.", "The f shell of La is empty in the free atom, so its count is mixed in from other states, and its weight in the filled states and at the Fermi level depends much on the projection.", "These states are calculated without spin–orbit coupling, which would split Au 5d."], "values": {"filled_shells": {"La 5d": {"electrons_per_atom": 2.2, "centre_eV": -3.2, "lower_mark_eV": -8.8, "upper_mark_eV": -0.8}, "La 4f": {"electrons_per_atom": 0.2, "centre_eV": -1.82, "lower_mark_eV": -6.0, "upper_mark_eV": -0.2}, "Au 5d": {"electrons_per_atom": 9.6, "centre_eV": -5.72, "lower_mark_eV": -6.8, "upper_mark_eV": -3.8}, "Zn 3d": {"electrons_per_atom": 10.0, "centre_eV": -8.19, "lower_mark_eV": -8.4, "upper_mark_eV": -7.8}, "Ge 4s": {"electrons_per_atom": 1.5, "centre_eV": -9.46, "lower_mark_eV": -11.4, "upper_mark_eV": -3.3}, "Ge 4p": {"electrons_per_atom": 3.2, "centre_eV": -3.86, "lower_mark_eV": -7.6, "upper_mark_eV": -1.3}}, "states_at_the_fermi_level_per_eV_per_atom": 0.25, "mean_states_per_eV_per_atom_in_ranges_from_the_fermi_level": {"−1.5 to 0 eV": 0.25, "−0.3 to 0 eV": 0.24, "0 to 0.3 eV": 0.38, "0 to 1.5 eV": 0.64}, "shares_at_the_fermi_level_percent": {"Ge 4p": 30, "La 5d": 29, "La 4f": 12, "Au 5d": 5, "Ge 4s": 5, "Zn 3d": 1, "the rest": 19}, "states_at_the_fermi_level_per_eV_per_atom_of_its_element": {"La 5d": 0.36, "La 4f": 0.14, "Au 5d": 0.066, "Zn 3d": 0.008, "Ge 4s": 0.031, "Ge 4p": 0.18}}, "structure": {"cell": {"a": 4.404, "c": 10.474}, "sites": [["La", "2a", 0, 0, 0], ["Au", "2c", 0, 0.5, 0.25], ["Zn", "2d", 0, 0.5, 0.75], ["Ge", "4e", 0, 0, 0.382]], "relaxed_in": "r²SCAN", "starting_structure": "a calculated one from the Alexandria database"}, "ground_state": {"method": "r²SCAN", "program": "our DFT code", "energy_above_hull_meV_per_atom": 27, "magnetic_order": "none"}, "notes_on_the_results": {"notes": ["Within 1.5 eV of the Fermi level the density of states, per eV and atom and averaged over about 0.1 eV, is highest (1.62) at the upper end of that range. Within 1.5 eV of the Fermi level it is lowest (0.16) at −0.45 eV."]}, "run_times": {"this_property": ["Our DFT code, r²SCAN single point with density of states (5 atoms, 9×9×9 k-mesh, 16×16×16 k-mesh for the density of states): 51 s on 4 vCPUs (AMD EPYC)."]}}